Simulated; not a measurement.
{"formula": "TiSnS2", "space_group": "P6_3/mmc", "property": "Mössbauer parameters", "of": {"nucleus": "119Sn"}, "method": {"name": "r²SCAN", "program": "dft", "known_error": "In our tests its isomer shifts missed 27 measured ones by 0.12 mm/s on average, and its splittings were typically a quarter off, and too large for tin(II)."}, "notes": ["The parameters are for atoms at rest. Velocities are for the γ ray of 23.87 keV. The splitting has the sign of eQVzz, for the excited level's tabulated quadrupole moment Q of −132 mb (Stone, IAEA, INDC(NDS)-0833, 2021).", "The hyperfine field rests on the calculated magnetic order, leaves out its orbital and dipolar parts, and isn't given as a value. At Sb in Pd₂MnSb it was 15% too large (Phys. Rev. C 13, OSTI 7362589).", "The isomer shift is against CaSnO₃ or SnO₂, from the density at the nucleus by a straight line that is fitted to the measured shifts of 27 sites. How well it ranks similar crystals hasn't been tested.", "Spin–orbit coupling is left out, which can move the gradients at and beside Sn. In our tests it moved some heavy elements' by next to nothing, and Bi's in Bi₂Se₃ by over half.", "The gradients are those of the magnetic state, whose order, uneven filling of the orbitals or slight distortion can give a site a gradient or an asymmetry that the structure's symmetry forbids.", "The remaining notes are on the crystal's structure and ground state.", "Without a U, r²SCAN can turn an insulating sulfide or selenide with moments into a metal, as r²SCAN did GaV₄S₈ in our tests, though most such metals had no gap in HSE06 either.", "r²SCAN can give a metal moments that are too large, or that the real one lacks, and can choose the wrong order."], "caution": "The crystal's structure or ground state is in some doubt; see the notes after the results.", "values": {"sites": {"Sn": {"isomer_shift_mm_per_s": 3.05, "quadrupole_splitting_mm_per_s": -1.0, "Vzz_1e21_V_per_m2": 12.1, "asymmetry": 0, "Vzz_axis": "along c (towards a neighbouring S)", "contact_hyperfine_field_T": null}}}, "structure": {"cell": {"a": 3.374, "c": 17.075}, "sites": [["Ti", "2c", "1/3", "2/3", 0.25], ["Sn", "2a", 0, 0, 0], ["S", "4e", 0, 0, 0.1634]], "relaxed_in": "r²SCAN", "starting_structure": "a calculated one from the Alexandria database"}, "ground_state": {"method": "r²SCAN", "program": "dft", "energy_above_hull_meV_per_atom": 59, "magnetic_order": "ferromagnetic", "kind_of_order_is_decided_in_this_method": false}, "notes_on_the_results": {"notes": ["At Sn the calculation gives a contact hyperfine field of −7.6 T, counted as positive along the crystal's net spin moment.", "By Löwdin's projections, Sn's valence shell holds 1.70 s and 2.07 p electrons, of which the p orbital along the axis of Vzz holds 0.56 electrons, and the two across it 0.76 each on average. These counts move charge from anions to cations, so they compare only between sites with like neighbours, and to about 0.03 electron. In our tests an imbalance of under 0.2 electron followed the gradient poorly. In a few test crystals an s electron was worth about +3.6 mm/s of shift, and a p electron −0.4.", "The remaining notes are on the crystal's structure and ground state.", "Another structure of this formula, one from Alexandria in space group R-3m, lies 25 meV per atom below the crystal.", "The magnetic order is undecided, since the lowest states are too close to rank with confidence."]}, "run_times": {"this_property": ["r²SCAN single point with electric field gradients, 2 runs (8 atoms, spin-polarised): 16 s (1,444 k-points) and 24 s (2,880 k-points) on 16 vCPUs (Intel Xeon).", "r²SCAN single point (8 atoms, 900 k-points, spin-polarised): 55 s on 4 vCPUs (Intel Xeon).", "Together these used 14 vCPU-minutes."]}}